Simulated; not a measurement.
{"formula": "Ba2GeBr6", "space_group": "P2_1/c", "property": "Bader charges", "method": {"name": "r²SCAN+rVV10, with Bader's analysis of the density", "program": "our DFT code", "known_error": "In our tests on over 100 crystals, our DFT code's and VASP's mean charges of an element differed by 0.01 e in the median, and by about 0.3 e at most, in perchlorates, where our DFT code's match a calculation with all the electrons."}, "notes": ["A Bader charge is not an oxidation state: in a salt it's usually smaller, and in an alloy it also counts how the atoms share the space.", "Our own script averages the atoms' charges, and gives any maximum of the density on a bond between two like atoms of a non-metal or metalloid to those atoms.", "The remaining notes are on the crystal's structure and ground state.", "The gap of a halide in r²SCAN+rVV10 is typically 25 to 35% too narrow, by our tests."], "values": {"mean_charges_e": {"Ba": 1.58, "Ge": 0.97, "Br": -0.69}, "mean_basin_volumes_Å3": {"Ba": 27.0, "Ge": 17.2, "Br": 37.3}}, "structure": {"cell": {"a": 6.889, "b": 8.454, "c": 12.114, "beta": 123.19}, "sites": [["Ba", "4e", 0.2892, 0.1102, 0.7429], ["Ge", "2a", 0, 0, 0], ["Br", "4e", 0.1648, 0.0246, 0.2652], ["Br", "4e", 0.2067, 0.6981, 0.0526], ["Br", "4e", 0.3919, 0.1689, 0.0524]], "relaxed_in": "r²SCAN+rVV10", "starting_structure": "a calculated one from the Alexandria database"}, "ground_state": {"method": "r²SCAN+rVV10", "program": "our DFT code", "energy_above_hull_meV_per_atom": 12, "magnetic_order": "none"}, "run_times": {"this_property": ["Our DFT code, r²SCAN+rVV10 single point with Bader charges (18 atoms, 72 k-points): 31 s on 16 vCPUs (Intel Xeon)."]}}